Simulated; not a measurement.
{"formula": "La4Ag2In5", "space_group": "P2/m", "property": "electric field gradients and quadrupole couplings", "method": {"name": "r²SCAN", "program": "dft", "known_error": "In our tests on 74 crystals, none a known magnet or with a U, 83 quadrupole couplings lay typically 10% from the measured ones, but small ones can be far off, and in four salts with nearly degenerate d orbitals Fe's Mössbauer splittings were mostly 1.6 to 3 times too large."}, "notes": ["The gradients are for atoms at rest. Vzz is the tensor's principal value of largest size. A coupling is the size of eQVzz/h, for the isotope's tabulated quadrupole moment Q (Stone, IAEA, INDC(NDS)-0833, 2021). A site's number counts its element's sites in the structure's order.", "Spin–orbit coupling is left out, which can move the gradients at and beside In. In our tests it moved some heavy elements' by next to nothing, and Bi's in Bi₂Se₃ by over half.", "The gradients are those of the magnetic state, whose order, uneven filling of the orbitals or slight distortion can give a site a gradient or an asymmetry that the structure's symmetry forbids. Where it makes a site's atoms differ, the largest is given. An NQR line leaves out the hyperfine field of that order, which would split it."], "caution": "Some of these results are doubtful; see the notes after them.", "structure": {"cell": {"a": 8.039, "b": 3.688, "c": 10.42, "beta": 94.38}, "sites": [["La", "2m", 0.2314, 0, 0.5546], ["La", "2m", 0.335, 0, 0.1201], ["Ag", "2n", 0.4414, 0.5, 0.3669], ["In", "1b", 0, 0.5, 0], ["In", "2n", 0.0606, 0.5, 0.2952], ["In", "2n", 0.3025, 0.5, 0.8352]], "relaxed_in": "r²SCAN", "starting_structure": "a calculated one from the Alexandria database"}, "values": {"sites": {"La1": {"Vzz_1e21_V_per_m2": 6.43, "asymmetry": 0.4, "isotope": "139La", "quadrupole_coupling_size_MHz": 32.0, "highest_NQR_line_MHz": 6.75}, "La2": {"Vzz_1e21_V_per_m2": 5.35, "asymmetry": 0.73, "isotope": "139La", "quadrupole_coupling_size_MHz": 26.6, "highest_NQR_line_MHz": 5.38}, "Ag": {"Vzz_1e21_V_per_m2": 9.85, "asymmetry": 0.23}, "In1": {"Vzz_1e21_V_per_m2": -14.8, "asymmetry": 0.27, "Vzz_axis": "at 55° to its shortest bond (to In)", "isotope": "115In", "quadrupole_coupling_size_MHz": 276, "highest_NQR_line_MHz": 45.7}, "In2": {"Vzz_1e21_V_per_m2": -10.2, "asymmetry": 0.53, "Vzz_axis": "at 65° to its shortest bond (to In)", "isotope": "115In", "quadrupole_coupling_size_MHz": 190, "highest_NQR_line_MHz": 30.9}, "In3": {"Vzz_1e21_V_per_m2": -11.5, "asymmetry": 0.4, "Vzz_axis": "at 58° to its shortest bond (to Ag)", "isotope": "115In", "quadrupole_coupling_size_MHz": 216, "highest_NQR_line_MHz": 35.4}}}, "ground_state": {"method": "r²SCAN", "program": "dft", "energy_above_hull_meV_per_atom": 114, "magnetic_order": "ferromagnetic", "kind_of_order_is_decided_in_this_method": false}, "notes_on_the_results": {"notes": ["By Löwdin's projections, In1's p orbital along the axis of Vzz holds 0.80 electrons, and the two across it 0.62 each on average; In2's p orbital along the axis of Vzz holds 0.82 electrons, and the two across it 0.67 each on average; In3's p orbital along the axis of Vzz holds 0.82 electrons, and the two across it 0.67 each on average. These counts move charge from anions to cations, so they compare only between sites with like neighbours, and to about 0.03 electron. In our tests an imbalance of under 0.2 electron followed the gradient poorly.", "At La1, La2 and Ag, a coarser mesh of k-points may change the gradient by up to a quarter, or by 0.04 × 10²¹ V/m² where it is small.", "The remaining notes are on the crystal's structure and ground state.", "The magnetic order is undecided, since the lowest states are too close to rank with confidence. DFT often gives a metal weak moments that the real one lacks, so this one's may not be real."]}, "run_times": {"this_property": ["r²SCAN single point with electric field gradients, 2 runs (11 atoms, spin-polarised): 75 s (280 k-points) and 2.8 min (630 k-points) on 16 vCPUs (Intel Xeon).", "r²SCAN single point (11 atoms, 280 k-points, spin-polarised): 2.0 min on 16 vCPUs (Intel Xeon).", "Together these used 96 vCPU-minutes."]}}